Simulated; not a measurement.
{"formula": "Li2SrGeSe4", "space_group": "I-42m", "property": "spin–orbit splittings at the band edges", "method": {"name": "r²SCAN with spin–orbit coupling", "program": "dft", "known_error": "In our tests on 11 semiconductors with no atom heavier than tellurium, r²SCAN's split-off energies were typically 5% under the measured ones (in Carrier and Wei, arXiv:cond-mat/0403409), while its gaps are usually too narrow, and its spin splittings have had only one test against measurement (Sakano et al., arXiv:1205.3005)."}, "notes": ["The bands, and so the gap, were made self-consistent with spin–orbit coupling, with no atom moved.", "Coordinates of k are in the reciprocal axes of the conventional cell.", "The remaining notes are on the crystal's structure and ground state.", "The gap in r²SCAN is typically 20 to 30% too narrow, by our tests."], "structure": {"cell": {"a": 6.917, "c": 8.12}, "sites": [["Li", "4d", 0, 0.5, 0.25], ["Sr", "2a", 0, 0, 0], ["Ge", "2b", 0, 0, 0.5], ["Se", "8i", 0.1976, 0.1976, 0.334]], "relaxed_in": "r²SCAN", "starting_structure": "a calculated one, made by putting other elements into a structure from the Materials Project or the Crystallography Open Database and relaxing it with the learned potential PET-OMat"}, "values": {"r²SCAN_gap_without_the_coupling_eV": 1.69, "r²SCAN_gap_with_the_coupling_eV": 1.68, "valence_top_at": "zone-boundary point k = (0, 0, 1)", "conduction_bottom_at": "zone-boundary point k = (0, 0, 1)", "valence_spin_splitting_meV": 0, "valence_spin_splitting_coefficient_α_eV_Å": 0.1, "conduction_spin_splitting_meV": 0, "conduction_spin_splitting_coefficient_α_eV_Å": "under 0.05"}, "ground_state": {"method": "r²SCAN", "program": "dft", "energy_above_hull_meV_per_atom": 0, "magnetic_order": "none"}, "notes_on_the_results": {"notes": ["Without the coupling, neither edge is a threefold level that lies clear of the other bands, so no split-off energy is given.", "Spins at the valence edge: the band's two branches lie within 1 meV of each other. Near the zone-boundary point k = (0, 0, 1) they part by 2αk, with a linear coefficient α of 0.10 eV Å across [0 0 1] and next to nothing along it. The spins turn the opposite way to k as k goes round the point, in Dresselhaus's pattern. Their component along any one axis makes up at most 50% of their squared length, with each direction of k weighted by its splitting squared. Rashba's pattern makes up 0% of the spins' squared length, with the same weights.", "Spins at the conduction edge: the band's two branches lie within 1 meV of each other. Near the zone-boundary point k = (0, 0, 1) they have no splitting that is linear in k, or one with a coefficient under 0.05 eV Å. The fit gives about 0.023, which is too small to be resolved here."]}, "run_times": {"this_property": ["r²SCAN+SOC single point with band energies (8 atoms, 75 k-points, with a search for the band edges over many further k-points): 55 s on 16 vCPUs (Intel Xeon)."]}}